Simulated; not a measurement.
{"formula": "Ba3Ag3In", "space_group": "Cmcm", "property": "Bader charges", "method": {"name": "r²SCAN, with Bader's analysis of the density", "program": "our DFT code", "known_error": "In our tests on over 100 crystals, our DFT code's and VASP's mean charges of an element differed by 0.01 e in the median, and by about 0.3 e at most, in perchlorates, where our DFT code's match a calculation with all the electrons."}, "notes": ["Sites are numbered by element in the order of the structure's list, and are given only where an element's atoms differ by 0.05 e or more.", "A Bader charge is not an oxidation state: in a salt it's usually smaller, and in an alloy it also counts how the atoms share the space.", "Our own script averages the atoms' charges, and gives any maximum of the density on a bond between two like atoms of a non-metal or metalloid to those atoms.", "Electrons between the atoms, as in an electride, count as an atom's unless the density has a maximum there."], "values": {"mean_charges_e": {"Ba": 1.11, "Ag": -0.86, "In": -0.74}, "charges_of_unlike_sites_e": {"Ag1": -1.04, "Ag2": -0.77}, "mean_basin_volumes_Å3": {"Ba": 32.1, "Ag": 32.4, "In": 37.6}}, "structure": {"cell": {"a": 4.864, "b": 12.031, "c": 15.789}, "sites": [["Ba", "4c", 0, -0.0023, 0.25], ["Ba", "8f", 0, 0.2834, 0.0998], ["Ag", "4c", 0, 0.6952, 0.25], ["Ag", "8f", 0, 0.4301, 0.5921], ["In", "4a", 0, 0, 0]], "relaxed_in": "r²SCAN", "starting_structure": "a calculated one from the Alexandria database"}, "ground_state": {"method": "r²SCAN", "program": "our DFT code", "energy_above_hull_meV_per_atom": 32, "magnetic_order": "none"}, "run_times": {"this_property": ["Our DFT code, r²SCAN single point with Bader charges (14 atoms, 192 k-points): 19 s on 16 vCPUs (AMD EPYC)."]}}